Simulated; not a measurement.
{"formula": "NbPdAl2", "space_group": "P4/mmm", "property": "optical response and colour of a metal", "method": {"name": "r²SCAN", "program": "dft", "known_error": "In our tests on 21 metals, its reflectance near 633 nm missed the measured one by 4 percentage points in the median, but by 19 to 28 in copper, TiN and AuAl₂, and in an earlier test by 38 in VN."}, "notes": ["The spectrum is that of independent particles, without local fields or spin–orbit coupling. The free electrons' damping isn't calculated, but taken as 0.1 eV. The transitions between bands are smeared by 0.1 eV, and their lifetimes, which would smooth peaks and dips, are left out.", "A reflectance is a flat surface's at normal incidence, and the colour is that of its mirror reflection in daylight. They and ε are means over polarisations. The film is free-standing and has that mean ε, and the sunlight is AM1.5G. The sphere is far smaller than the wavelength, and a value for a range is a mean over photon energy. The dip is the lowest clear local minimum from 390 to 750 nm, and its place is only rough.", "The lowest plasmon is taken as the first energy at which ε₁ rises through zero with an ε₂ under 2, or under 5 if that zero is sharp. The strongest peak of energy loss can lie far higher. Over 8 eV ε₁ often grazes zero, so the plasmon can be many eV wide, and another zero could have counted. Its energy hasn't been tested against measurement."], "structure": {"cell": {"a": 2.905, "c": 7.309}, "sites": [["Nb", "1a", 0, 0, 0], ["Pd", "1b", 0, 0, 0.5], ["Al", "2h", 0.5, 0.5, 0.2758]], "relaxed_in": "r²SCAN", "starting_structure": "a calculated one from the Alexandria database"}, "values": {"unscreened_plasma_energy_of_free_electrons_eV": 4.54, "least_unscreened_plasma_energy_over_polarisations_eV": 4.41, "polarisation_of_plasmon_and_onset": "none, as they are those of the mean ε", "lowest_plasmon_eV": 17.68, "interband_onset_eV": null, "reflectance_percent": {"450 nm": 54, "550 nm": 53, "633 nm": 56, "650 nm": 56}, "permittivity_at_633_nm": {"ε1": 0.86, "ε2": 22}, "dip_in_reflectance": {"wavelength_nm": 520, "reflectance_percent": 48}, "interband_ε2": {"0.5 eV": 37, "0.75 eV": 35, "1 eV": 34, "1.25 eV": 31, "1.5 eV": 26, "2 eV": 22, "3 eV": 15, "5 eV": 6.7}, "colour_CIELAB": {"L*": 78, "a*": 4, "b*": 0, "C*": 4}, "sunlight_absorbed_by_an_opaque_piece_percent": 42, "daylight_through_a_10_nm_film_percent": 23, "width_of_hyperbolic_range_eV": 0.0, "absorption_of_a_small_sphere_in_water_um2_per_um3": {"400 to 700 nm": 14, "700 to 1350 nm": 4.9}, "mean_interband_ε2_from_800_to_2500_nm": 32}, "ground_state": {"method": "r²SCAN", "program": "dft", "energy_above_hull_meV_per_atom": 70, "magnetic_order": "none"}, "notes_on_the_results": {"notes": ["The free electrons' plasma energy is 4.54 eV (4.6 across c and 4.4 along c). The mean ε₁ first rises through zero at 1.00 eV, but with an ε₂ of 36 that is too damped to count as a plasmon. The lowest zero that is sharp, or has little loss, is the plasmon at 17.68 eV. By axis, the lowest plasmons are: none under 8 eV (a zero at 0.91 eV is too damped) across c and 5.45 eV (a zero at 2.35 eV is too damped) along c.", "Up to 8 eV, the mean ε₂ of the transitions between bands has a local peak of 9.9 at 5.9 eV. It is already over 1 at 0.3 eV, the lowest energy that is looked at, so no onset is given. A clear window, in which it stays under 1 just above the plasmon, is looked for only where the plasmon lies under 5 eV.", "At 633 nm, by axis, ε is 4.6 + 23i across c and −6.6 + 22i along c. Depending on the polarisation, it reflects 53% across c and 61% along c, a contrast of 8 points.", "Between 0.5 and 5 eV, a small sphere of it in water absorbs with its most prominent peak at 2.32 eV, where its cross-section for each volume is 15 μm² per μm³ and ε is −1.1 + 14i for the polarisation that absorbs most. By 5 eV that cross-section has risen further, to 78. The sphere's plasmon needs ε₁ near −3.5 and a small ε₂.", "From 0.91 eV to 2.16 eV, ε₁ is negative for one polarisation and positive for another, and that is the widest of several such stretches. But to count as hyperbolic it has to be larger in size than ε₂ in both, and no such range is 0.05 eV wide. Within that stretch it comes nearest at 1.65 eV, where ε is 4.7 + 23i across c and −5.4 + 26i along c."]}, "run_times": {"this_property": ["r²SCAN single point with independent-particle optics (4 atoms, 968 k-points, 484-point k-mesh for the optics, 49 bands, k·p interpolation between the k-points): 22 s on 4 vCPUs (AMD EPYC)."]}}